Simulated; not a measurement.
{"formula": "NaTiO(AsO4)", "space_group": "P2_1/c", "property": "effective masses", "method": {"name": "r²SCAN without spin–orbit coupling or phonons, as the bare bands' conductivity masses, averaged over each edge's carriers at 300 K", "program": "The DFT code and BoltzTraP2 26.3.1", "known_error": "We have no test on bands as narrow as its holes', whose masses depend strongly on the functional, and whose real carriers often hop as small polarons, while in our tests the electrons' masses of 12 semiconductors were 8% off HSE06's."}, "notes": ["A carrier's mass is the harmonic mean over directions.", "The distance to the next band is the least at one k-point, among the states within 0.1 eV of the edge.", "Coordinates of k are in the reciprocal axes of the conventional cell.", "The remaining notes are on the crystal's structure and ground state.", "In a wide-gap oxide of Ti, V, Nb, Ta, Mo or W, the gap in r²SCAN is typically 0 to 15% below the measured edge of absorption, by our tests."], "caution": "Some of these results are doubtful; see the notes after them.", "values": {"electron_mass_mₑ": 1.7, "electron_masses_by_direction_mₑ": {"at 2° from c": 1.4, "along b": 1.5, "at 2° from the normal to the bc plane": 2.6}, "electron_density_of_states_mass_mₑ": 1.6, "effective_density_of_conduction_states_at_300_K_per_cm3": 4.9e+19, "conduction_bottom_at": "Γ", "distance_to_the_next_conduction_band_eV": 0.2, "hole_mass_mₑ": 5.1, "hole_masses_by_direction_mₑ": {"at 6° from [101]": 2.8, "at 11° from [10−1]": 7.0, "along b": 11}, "hole_density_of_states_mass_mₑ": 13, "effective_density_of_valence_states_at_300_K_per_cm3": 1.2e+21, "valence_top_at": "near k = (0.5, 0.21, −0.44)", "distance_to_the_next_valence_band_eV": 0.0}, "structure": {"cell": {"a": 6.716, "b": 8.779, "c": 7.192, "beta": 114.54}, "sites": [["Na", "4e", 0.2474, 0.075, 0.2367], ["Ti", "4e", 0.2523, 0.7434, 0.9829], ["As", "4e", 0.2495, 0.0678, 0.7486], ["O", "4e", 0.0563, 0.1827, 0.5813], ["O", "4e", 0.1507, 0.5408, 0.3858], ["O", "4e", 0.2502, 0.6856, 0.7511], ["O", "4e", 0.3562, 0.5381, 0.1162], ["O", "4e", 0.4355, 0.1878, 0.913]], "relaxed_in": "r²SCAN", "starting_structure": "a calculated one from the Materials Project"}, "ground_state": {"method": "r²SCAN", "program": "dft", "energy_above_hull_meV_per_atom": 0, "magnetic_order": "none"}, "notes_on_the_results": {"notes": ["HSE06 puts the valence top near k = (0, 0.26, 0), so the holes' masses may differ from these."]}, "run_times": {"this_property": ["r²SCAN single point with band energies, 6 runs (32 atoms, 24 k-points): from 8 s (bands at 16 k-points) to 51 s (bands at 266 k-points) on 16 vCPUs (AMD EPYC), summing to 3.1 min.", "r²SCAN single point with band energies (32 atoms, 24 k-points, bands at 1 k-point): 16 s on 4 vCPUs (AMD EPYC).", "BoltzTraP2, band interpolation and Boltzmann transport (32 atoms, 14 bands, 565 irreducible k-points): 32 s on 4 vCPUs (AMD EPYC).", "Together these used 53 vCPU-minutes."]}}